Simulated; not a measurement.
{"formula": "Zn2GeSe4", "space_group": "I-42m", "property": "band gap under pressure", "method": {"name": "r²SCAN, from cells of slightly less and more volume with the shape and atoms relaxed, at 0 K", "program": "dft", "known_error": "In our tests of r²SCAN on nine mostly stiff crystals without moments, the gap's dE/d ln V was on average 1.0 eV from the measured one and its dE/dP 7 meV per GPa, though a soft crystal's error per GPa can be many times that."}, "notes": ["The remaining notes are on the crystal's structure and ground state.", "The gap in r²SCAN is typically 20 to 30% too narrow, by our tests."], "caution": "Some of these results are doubtful; see the notes after them.", "structure": {"cell": {"a": 5.699, "c": 10.571}, "sites": [["Zn", "4d", 0, 0.5, 0.25], ["Ge", "2a", 0, 0, 0], ["Se", "8i", 0.2484, 0.2484, 0.3833]], "relaxed_in": "r²SCAN", "starting_structure": "a calculated one from the Materials Project"}, "values": {"gap_slope_with_pressure_meV_per_GPa": null, "gap_slope_with_log_volume_eV": null, "least_direct_gap_slope_with_log_volume_eV": null, "hydrostatic_bulk_modulus_GPa": 40.3}, "ground_state": {"method": "r²SCAN", "program": "dft", "energy_above_hull_meV_per_atom": 10, "band_gap_eV": 2.0, "magnetic_order": "none"}, "notes_on_the_results": {"notes": ["With 2% less and more volume (steps of 0.02 in ln V), and the shape and atoms relaxed, the pressure changes by +0.84 and −0.77 GPa, which is a bulk modulus of 40.3 GPa. Each 1% of volume changes a by 0.41% and c by 0.19%.", "The r²SCAN gap changes by +30 meV when squeezed and by −42 meV when stretched. Those make no single slope. The squeezed side alone gives a dE/d ln V of −1.51 eV and the stretched side −2.08, and neither counts as a result.", "The least direct gap changes by +30 meV when squeezed and by −42 meV when stretched. Those make no single slope. The squeezed side alone gives a dE/d ln V of −1.51 eV and the stretched side −2.08, and neither counts as a result."]}, "run_times": {"this_property": ["r²SCAN relaxation in a fixed cell, 5 runs (7 atoms, 245 k-points): from 13 s (1 step) to 33 s (4 steps) on 4 vCPUs (AMD EPYC), summing to 1.8 min.", "r²SCAN single point with band energies, 3 runs (7 atoms, 75 k-points, bands at 37 k-points): 12 to 13 s each on 4 vCPUs (AMD EPYC), summing to 37 s.", "Together these used 9.7 vCPU-minutes."]}}